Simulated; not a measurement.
{"material": "amorphous B₅₆Al₄₄ oxide", "family": "silicate glasses and oxynitrides", "design": {"base": "B", "second": "Al", "second_percent": 44, "third": null, "third_percent": 0, "fourth": null, "fourth_percent": 0, "nitrogen": 0}, "nominal_atomic_percent": {"Al": 17.6, "B": 22.4, "O": 60.0}, "method": "One cell of this glass, which learned potentials quenched from the melt and DFT then relaxed. One cell's values scatter about the glass's. Springs kept the hot anions from pairing. So fast a quench leaves more disorder than a real glass has, and the composition may really crystallise or unmix. VASP then calculated the cells in r²SCAN+rVV10 at one k-point, without spin. A cell counts as relaxed if no force is over 0.15 eV/Å. A learned potential proposes how the ions follow a strain or a field, and directions in which it slides are pinned. That can leave one cell's modulus a fifth too high. The moduli are Voigt's averages, an upper bound. Neighbours are counted within 1.32 times the cation's usual distance to its three nearest anions, and their means are over the cations. The mean bond length averages each kind of bond's median. The formation energy is from the elements' crystals and molecules, whose runs had their own cutoff and k-meshes, with no correction. The electrons' responses are plain r²SCAN's. The spectrum is of independent electrons on a finer mesh, with the empty bands raised by HSE06's shift. Tauc's line is fitted where α is 30,000 to 200,000 per cm, and no gap is given where it ends well below the cells' lowest transitions. The index is at 633 nm, from ε∞ in a finite field, with that spectrum's dispersion.", "check_against_measurements": {"summary": "Against measurements on dense films and bulk glasses of oxides and oxynitrides, this method's mean error, and its root-mean-square error in a change, were: density 1% low and 5% (45 cases); Young's modulus 18% low and 21% (29 cases); index 1% high and 3% (34 cases); dielectric constant κ 3% low and 37% (76 cases); Tauc gap 13% low and 23% (31 cases, and 1 with no value). Over amorphous materials of all sorts, they were 1% high and 2% for 50 bond lengths, and 1% high and 13% for 53 coordination numbers. No formation energy or thermal conductivity was compared.", "properties": {"density": {"bar": "met", "least_change_taken_as_resolved": "12%"}, "Young's modulus": {"bar": "missed, with an error in a change of 21% (23% among films), against a bar of 11% and 64% for predicting no change", "least_change_taken_as_resolved": "26%"}, "refractive index": {"bar": "missed, with an error in a change of 4.1% among films, against a bar of 3.5% and 19% for predicting no change", "least_change_taken_as_resolved": "7%"}, "dielectric constant κ": {"bar": "missed, with an error in a change of 37% (45% among films), against a bar of 15% and 90% for predicting no change", "least_change_taken_as_resolved": "57%"}, "Tauc gap": {"bar": "missed, with an error in a change of 23%, against a bar of 9% and 39% for predicting no change", "least_change_taken_as_resolved": "26%"}, "mean bond length": {"bar": "missed, with an error in a change of 2.7% among films, against a bar of 2% and 22% for predicting no change", "least_change_taken_as_resolved": "4%"}, "mean coordination number": {"bar": "missed, with an error in a change of 13% (15% among films), against a bar of 10% and 69% for predicting no change", "least_change_taken_as_resolved": "17%"}}}, "atoms_in_the_cell": {"Al": 17, "B": 23, "O": 60}, "density_g_per_cm3": 2.496, "youngs_modulus_gpa": 89.479, "mean_coordination": 3.7, "mean_bond_length_angstrom": 1.59, "formation_energy_ev_per_atom": -2.79, "static_dielectric_constant": 5.776, "refractive_index": 1.577, "tauc_gap_ev": 6.785, "bulk_modulus_gpa": 76.816, "shear_modulus_gpa": 34.261, "electronic_dielectric_constant": 2.457, "hse06_gap_between_levels_at_gamma_ev": 6.204, "failures": [], "structure_from_the_learned_potential": {"cubic_cell_side_angstrom": 10.378, "positions_angstrom": {"Al": [[8.874, 9.403, 2.073], [4.677, 3.194, 8.352], [6.639, 0.443, 3.796], [0.832, 6.214, 7.175], [5.952, 6.351, 5.169], [3.528, 4.556, 5.606], [8.303, 1.512, 1.231], [4.34, 1.959, 5.543], [1.845, 8.117, 1.321], [2.258, 8.194, 8.667], [6.908, 3.266, 4.218], [9.514, 6.297, 1.146], [1.763, 2.242, 3.678], [5.068, 6.618, 8.006], [0.516, 10.326, 10.139], [0.162, 1.726, 7.924], [8.825, 9.679, 7.641]], "B": [[3.415, 5.58, 9.427], [2.362, 8.12, 5.803], [7.711, 5.408, 9.294], [7.734, 7.433, 9.045], [0.117, 4.572, 3.352], [9.132, 10.168, 4.94], [8.708, 2.098, 5.691], [8.511, 6.903, 6.679], [6.931, 2.991, 9.634], [0.699, 10.004, 3.412], [6.085, 9.114, 8.926], [2.688, 1.193, 1.177], [3.569, 9.92, 6.892], [2.532, 1.72, 9.109], [6.158, 4.374, 1.2], [1.164, 5.71, 10.152], [4.057, 9.476, 1.997], [5.686, 8.654, 3.833], [8.425, 3.971, 1.979], [9.935, 3.542, 10.279], [6.76, 0.984, 8.772], [4.891, 4.953, 3.273], [1.607, 6.118, 4.693]], "O": [[2.267, 2.121, 2.01], [1.097, 9.281, 2.361], [5.47, 8.34, 8.006], [1.925, 1.081, 10.284], [5.076, 9.611, 2.962], [9.817, 1.967, 6.409], [6.777, 6.242, 8.658], [3.653, 0.275, 1.417], [5.4, 7.366, 3.889], [9.675, 9.729, 3.704], [0.961, 6.621, 0.959], [7.167, 8.532, 9.656], [5.809, 0.048, 9.199], [1.436, 8.829, 10.111], [10.192, 0.035, 8.532], [9.39, 4.939, 2.548], [6.056, 4.81, 4.146], [0.385, 3.322, 3.656], [7.969, 3.199, 5.554], [6.259, 2.43, 8.457], [7.781, 2.907, 2.717], [0.84, 5.69, 3.692], [3.523, 6.931, 9.051], [7.644, 0.519, 7.815], [7.43, 4.881, 1.446], [9.642, 6.205, 6.521], [1.284, 0.597, 4.092], [6.652, 9.273, 4.568], [3.063, 9.635, 8.105], [3.271, 9.09, 5.772], [5.955, 3.489, 0.21], [0.996, 6.409, 8.884], [9.419, 9.492, 6.017], [4.307, 0.624, 6.576], [1.882, 1.799, 7.943], [4.667, 6.034, 6.355], [8.472, 7.865, 7.824], [3.536, 8.278, 1.683], [9.199, 3.094, 1.019], [4.492, 3.405, 6.601], [2.032, 7.411, 4.673], [7.85, 4.099, 9.288], [8.546, 6.418, 9.83], [10.207, 2.732, 9.289], [7.55, 0.26, 2.283], [4.471, 4.927, 8.82], [3.683, 2.288, 9.395], [2.974, 2.791, 4.817], [1.856, 5.336, 5.895], [2.433, 5.037, 10.147], [7.511, 1.719, 10.052], [5.066, 4.754, 1.946], [7.408, 6.725, 5.975], [3.746, 5.113, 3.928], [9.607, 0.234, 0.936], [8.322, 0.944, 4.859], [5.745, 1.893, 4.353], [1.688, 7.768, 6.97], [10.374, 4.833, 0.084], [8.884, 7.758, 1.777]]}}, "structure_relaxed_by_dft": {"cubic_cell_side_angstrom": 10.351, "positions_angstrom": {"Al": [[8.831, 9.373, 2.064], [4.676, 3.186, 8.332], [6.576, 0.431, 3.765], [0.834, 6.194, 7.155], [5.933, 6.325, 5.147], [3.516, 4.541, 5.583], [8.276, 1.498, 1.231], [4.328, 1.955, 5.539], [1.851, 8.087, 1.331], [2.26, 8.163, 8.656], [6.864, 3.255, 4.209], [9.493, 6.274, 1.15], [1.747, 2.243, 3.681], [5.063, 6.593, 7.982], [0.518, 10.29, 10.121], [0.168, 1.711, 7.896], [8.821, 9.646, 7.615]], "B": [[3.421, 5.556, 9.417], [2.364, 8.115, 5.792], [7.708, 5.39, 9.27], [7.725, 7.415, 9.022], [0.107, 4.563, 3.353], [9.097, 10.155, 4.919], [8.669, 2.113, 5.684], [8.492, 6.877, 6.645], [6.926, 2.983, 9.593], [0.702, 9.981, 3.405], [6.062, 9.093, 8.902], [2.687, 1.207, 1.176], [3.585, 9.901, 6.903], [2.535, 1.708, 9.084], [6.123, 4.375, 1.177], [1.168, 5.681, 10.138], [4.061, 9.472, 1.99], [5.676, 8.628, 3.838], [8.389, 3.959, 1.972], [9.916, 3.517, 10.253], [6.748, 0.979, 8.759], [4.836, 4.954, 3.241], [1.612, 6.111, 4.674]], "O": [[2.252, 2.125, 2.015], [1.114, 9.256, 2.361], [5.46, 8.313, 7.977], [1.923, 1.07, 10.26], [5.071, 9.611, 2.976], [9.783, 1.989, 6.4], [6.768, 6.221, 8.636], [3.673, 0.305, 1.415], [5.383, 7.341, 3.865], [9.64, 9.724, 3.677], [0.97, 6.593, 0.969], [7.152, 8.513, 9.636], [5.78, 0.051, 9.183], [1.429, 8.792, 10.094], [10.183, 0.022, 8.508], [9.354, 4.926, 2.544], [6.001, 4.79, 4.126], [0.366, 3.311, 3.673], [7.917, 3.213, 5.551], [6.255, 2.423, 8.41], [7.735, 2.898, 2.709], [0.828, 5.684, 3.684], [3.529, 6.915, 9.044], [7.629, 0.493, 7.803], [7.398, 4.875, 1.432], [9.624, 6.179, 6.488], [1.282, 0.599, 4.096], [6.646, 9.246, 4.573], [3.065, 9.61, 8.111], [3.285, 9.077, 5.769], [5.939, 3.483, 0.187], [1.012, 6.381, 8.862], [9.409, 9.476, 5.991], [4.327, 0.632, 6.585], [1.889, 1.789, 7.911], [4.65, 6.016, 6.331], [8.461, 7.841, 7.797], [3.544, 8.271, 1.675], [9.166, 3.076, 1.017], [4.476, 3.401, 6.59], [2.034, 7.406, 4.66], [7.857, 4.08, 9.248], [8.541, 6.403, 9.811], [10.192, 2.706, 9.264], [7.513, 0.25, 2.27], [4.474, 4.914, 8.793], [3.68, 2.291, 9.385], [2.971, 2.793, 4.802], [1.86, 5.33, 5.883], [2.44, 5.004, 10.133], [7.492, 1.702, 10.021], [5.024, 4.763, 1.913], [7.384, 6.707, 5.946], [3.694, 5.125, 3.904], [9.577, 0.225, 0.933], [8.281, 0.956, 4.849], [5.707, 1.885, 4.333], [1.681, 7.76, 6.958], [10.348, 4.81, 0.088], [8.862, 7.73, 1.776]]}}, "run_times": ["melt and quench on the learned potential PET-MAD-S 1.6 (with VASP's single points, to correct its pressure), 6 runs (100 atoms): 2,994 to 9,668 s each on 4 vCPUs (AMD EPYC, Intel Xeon).", "r²SCAN+rVV10 relaxation in VASP, 6 runs (100 atoms): 191 to 781 s each on 16 vCPUs (AMD EPYC, Intel Xeon).", "r²SCAN response to a field in VASP, 4 runs (100 atoms): 663 to 998 s each on 16 vCPUs (AMD EPYC, Intel Xeon).", "r²SCAN+rVV10 force constants in VASP, 4 runs (100 atoms): 390 to 548 s each on 16 vCPUs (AMD EPYC, Intel Xeon).", "r²SCAN+rVV10 elastic constants in VASP, 6 runs (100 atoms): 517 to 1,057 s each on 16 vCPUs (AMD EPYC, Intel Xeon).", "HSE06 levels in VASP, 4 runs (100 atoms): 92 to 132 s each on 16 vCPUs (AMD EPYC, Intel Xeon).", "r²SCAN optical spectrum in VASP, 4 runs (100 atoms): 354 to 891 s each on 16 vCPUs (AMD EPYC, Intel Xeon)."]}